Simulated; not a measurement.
{"formula": "BaSr14La", "space_group": "P4/mmm", "property": "magnetic ground state among collinear orders", "method": {"name": "r²SCAN", "program": "dft", "known_error": "On metals with no moment on V to Ni or in an f shell in our tests, it told rightly whether a magnet has a net moment or is an antiferromagnet in 4 of 7, gave moments to 7 of 18 that have no magnetic order, and made weak magnets' moments several times too large. Its competing phases and elements may have used any of our builds. Put on one zero, their energies agreed within 0.13 meV per atom in nine of ten, but about one magnetic run in fifty ended in another state."}, "notes": ["The moments are spins alone, and a site's is that within a sphere whose radius is about 0.4 of its atom's shortest bond.", "The polarisation is averaged over about 0.1 eV."], "caution": "Some of these results are doubtful; see the notes after them.", "values": {"magnetic_order": "ferromagnetic", "kind_of_order_is_decided_in_this_method": false, "net_moment_μB_per_formula_unit": 0.77, "magnetisation_T": 0.01, "site_moments_μB": {"Ba": 0.1, "La": 0.2}, "spin_polarisation_at_fermi_level_percent": 19, "list_of_orders": [{"order": "parallel spins", "energy_meV_per_magnetic_atom": 0}, {"order": "spins opposed in none of the La–La pairs at 9.49 Å and all at 9.91 Å (1.0 μB on La)", "energy_meV_per_magnetic_atom": 4.0}, {"order": "spins opposed in half of the La–La pairs at 9.49 Å and none at 9.91 Å (1.0 μB on La)", "energy_meV_per_magnetic_atom": 53}, {"order": "spins opposed in all of the La–La pairs at 9.49 Å and none at 9.91 Å (1.1 μB on La)", "energy_meV_per_magnetic_atom": 169}]}, "structure": {"cell": {"a": 9.623, "c": 9.607}, "sites": [["Ba", "1a", 0, 0, 0], ["Sr", "1b", 0, 0, 0.5], ["Sr", "1d", 0.5, 0.5, 0.5], ["Sr", "2e", 0, 0.5, 0.5], ["Sr", "2f", 0, 0.5, 0], ["Sr", "8r", 0.2566, 0.2566, 0.2489], ["La", "1c", 0.5, 0.5, 0]], "relaxed_in": "r²SCAN", "starting_structure": "a calculated one from the Alexandria database"}, "ground_state": {"method": "r²SCAN", "program": "dft", "energy_above_hull_meV_per_atom": 31}, "notes_on_the_results": {"notes": ["By their coarse meshes of k-points, the list's energies can be several meV off.", "The crystal's relaxation moved far from the starting structure.", "The magnetic order is undecided, since the orders that were compared may have ended in different structures or states. The values are for the one that ends lowest. DFT often gives a metal weak moments that the real one lacks, so this one's may not be real.", "This is the lowest state found from 17 collinear starts. The list's distances and energies, per La, are from rougher runs with fewer k-points, on one structure from earlier in the search, far from the final one. With the two compared states relaxed and with the full k-points, the best other state lies 58 meV per La higher. Most of the moment lies outside the spheres of the atoms that count as magnetic, so these energies aren't couplings between those atoms' spins.", "The spins lie far apart for so large a coupling. So the final difference probably comes from a distortion or a state that only one of the orders reached."]}}